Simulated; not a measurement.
{"title": "HCl breaking the Si–Si back bond of (*Si)₂SiCl₂, on Si(100)-(2×1), with one Cl on each dimer atom (after 1 Cl₂)", "sort": "cleavage of a back bond", "process": "chemical etching, by neutral molecules or atoms in a vacuum, with no ions, light or solvent", "equation": "(*Si)₂SiCl₂ + HCl(g) → (*Si)SiCl₃ + *SiH", "notation": "A star marks an atom that is bound to the rest of the solid, a dot a dangling bond, and (g) one molecule or atom in the gas.", "surface": "Si(100)-(2×1), with one Cl on each dimer atom. The surface had already been through (*Si)₂(*SiCl)SiCl + Cl₂(g) → (*Si)₂SiCl₂ + *SiCl₂. Each earlier step gave the lowest such product that a search found, whatever its barrier.", "molecules": ["HCl, hydrogen chloride"], "series": [{"series": "A molecule breaks one of a surface atom's bonds (the proton's relay: none; the surface: Si(100)-(2×1), with one Cl on each dimer atom; the site: 1; the bond: to *Si (a back bond); the atom's end groups: Cl₂; the atom's bonds to the solid: 2; the earlier steps: 1 × Cl₂)", "what_changes": "the etchant", "here": "HCl"}, {"series": "A molecule breaks one of a surface atom's bonds (the etchant: HCl; the proton's relay: none; the surface: Si(100)-(2×1), with one Cl on each dimer atom; the site: 1; the bond: to *Si (a back bond); the atom's end groups: Cl₂; the atom's bonds to the solid: 2; the earlier steps: 1 × Cl₂)", "what_changes": "the reacting element", "here": "Si"}, {"series": "A molecule breaks one of a surface atom's bonds (the etchant: HCl; the proton's relay: none; the surface: Si(100)-(2×1), with one Cl on each dimer atom; the site: 1; the atom's end groups: Cl₂; the atom's bonds to the solid: 2; the earlier steps: 1 × Cl₂; the kind of bond: one to the solid)", "what_changes": "the atom's replaced neighbours, and where an atom has unlike bonds the one that breaks", "here": "none, bond to *Si (a back bond)"}, {"series": "A molecule breaks one of a surface atom's bonds (the etchant: HCl; the proton's relay: none; the atom's end groups: Cl₂; the atom's bonds to the solid: 2; the earlier steps: 1 × Cl₂; the kind of bond: one to the solid)", "what_changes": "the surface and its site, and where an atom has unlike bonds the one that breaks", "here": "Si(100)-(2×1), with one Cl on each dimer atom; site 1; (*Si)₂SiCl₂; bond to *Si (a back bond)"}, {"series": "A molecule breaks one of a surface atom's bonds (the etchant: HCl; the proton's relay: none; the surface: Si(100)-(2×1), with one Cl on each dimer atom; the site: 1; the atom's end groups at first: Cl; the kind of bond: one to the solid; the earlier steps' gas: Cl₂)", "what_changes": "the number of earlier steps on that atom, and where an atom has unlike bonds the one that breaks", "here": "1, (*Si)₂SiCl₂, bond to *Si (a back bond)"}, {"series": "A molecule breaks one of a surface atom's bonds (the etchant: HX; the proton's relay: none; the surface: Si(100)-(2×1), with one X on each dimer atom; the site: 1; the bond: to *Si (a back bond); the atom's end groups: X₂; the atom's bonds to the solid: 2; the earlier steps: 1 × X₂)", "what_changes": "the halogen X", "here": "Cl"}], "method": {"slab": "The slab was cut from the bulk crystal, with 7 atomic layers and an H-capped back. The lowest 2 layers and their H are held. For this record DFT relaxed all but the 32 held atoms of the slab's 82 (Si₅₆H₁₆Cl₁₀), in a periodic cell of 10.87 by 10.87 Å at 90° (1.18 nm²) that is 27.5 Å high.", "dft": "Plane-wave PAW DFT, with a cutoff of 510 eV (around which the plane waves fade out), a 2×2 mesh of k-points shifted from Γ by 0.5 and 0.5 of a step, Gaussian smearing of 0.01 eV and a dipole correction. Each gas is one molecule in a box, at the same cutoff. Structures were converged on r²SCAN+rVV10's own forces, to 0.03 eV/Å unless a doubt says otherwise, by our optimiser, in which a learned potential only chooses the next point. Each energy is then a single point with a search for lower electronic states, magnetic ones included. The values in HSE06-D3(BJ), rev-vdW-DF2 and RPBE are such single points on r²SCAN+rVV10's structures, and not those methods' own minima or saddles. RPBE has no dispersion term, so can put a state that dispersion binds, as it does a large adsorbed molecule, far too high.", "search": "Paths were searched with the potential PET-MAD (PET-MAD-S 1.6, learned from r²SCAN without spin), with D3(BJ) added. From 2 choices of reacting atoms it relaxed 97 poses with the bonds half made, tried to climb from 3 of them to saddles, and drove the bonds from 10 other starts, and found 12 paths, repeats included. 7 of the lowest paths were then tried in DFT. The record gives one that runs downhill from the gas if there is one, and otherwise the lowest, preferring those without side reactions. Each saddle has a negative curvature in DFT, and was followed down on both sides. A lower path, or another reaction altogether, may exist. Any barrier between the gas and the path's start wasn't searched for in DFT. Beside those counts, a second search from 23 new starts, with another learned potential, offered DFT two further paths. The lowest product was also sought by a second search, from new starts.", "clusters": "A value “on a cluster” is the slab's in HSE06-D3(BJ), plus the named method's less HSE06-D3(BJ)'s on H13Cl3Si6, which is cut from each structure around the reacting atoms, with H on its 12 cut bonds. A gas is its own cluster. Those runs are the DFT code's, all-electron and scalar-relativistic, with the functionals in x2c-TZVPPall with added diffuse functions, and with no counterpoise correction. CCSD(T) is on restricted Hartree–Fock orbitals, with a frozen core and frozen natural orbitals, in x2c-TZVPPall, and MP2 adds the step to x2c-QZVPPall with diffuse functions, without extrapolating. Whatever the cluster leaves out, such as most of a molecule's binding by dispersion, stays the hybrid's. As a test of the cut, the change from r²SCAN+rVV10 to HSE06-D3(BJ) in the barrier differs by 0.05 eV between cluster and slab, or 3% of that value.", "zero_point_terms": "They are harmonic, from the vibrations of 10 atoms at and around the reacting bonds, with all the others held.", "warnings": "The optimiser's points go through the program's interface for dynamics, which can warn of a trajectory's energy whenever the search jumps to an unrelated structure. A real change of electronic state at a given structure shows against its single point, and is then listed as a doubt."}, "known_errors": ["Where 17 saddles from the same search were set against experiments, mostly for small molecules on silicon and metals, r²SCAN+rVV10's energy from the gas was off by 0.38 eV on average (70% of their mean size), and too low in 16. Against seven measured activation energies of eliminations from silanes, halodisilanes and germanes in the gas, r²SCAN+rVV10 with zero-point terms was off by 0.18 eV on average (8%), and missed our mark on the changes between like reactions (0.28 eV off, or about 100% of their mean size). On those molecules ωB97M-V (7%) and CCSD(T) (5%) met our marks. The highest step of one atom's removal didn't predict the measured activation energies of eight whole etches of Si and SiO₂, and missed our mark. Three of those, all by halogens or their atoms, had a stage for which no path to a stable product was found, and the other five were off by 0.8 eV on average (about 80%).", "In a random 44 steps with a whole barrier, a harder search from another seed moved that by a mean 0.04 eV (3%), and lowered no highest saddle by over 0.05 eV, but in two it found only a barrier 0.3 or 0.5 eV (5 or 48%) higher. Of eight with a partial or stray path, it lowered one by 1.05 eV (75% of those barriers' mean). Of 11 with no barrier, it gave a saddle in one. ", "Energies are electronic ones, extrapolated to no smearing, with no zero-point, thermal or entropy terms and no spin–orbit coupling. They hold for this slab and coverage, and the slab's size wasn't varied for this case.", "A surface that earlier steps prepared may not be in its lowest form. "], "doubts": ["Some of these results are doubtful; see the notes after them."], "reacting_bonds": {"mechanism_searched": "The reacting Si atom gains Cl, and the Si atom from which it parts gains H.", "site_and_mechanism": "directly", "bonds_to_form": ["Si49–Cl83", "Si48–H84"], "bonds_to_break": ["Cl83–H84", "Si49–Si48"]}, "outcome": "One saddle was found on the path.", "values": [{"quantity": "barrier", "definition": "The energy of the saddle less that of the adsorbed complex. The path itself starts 0.04 eV above the latter, and no barrier between those two was calculated.", "eV": {"r²SCAN+rVV10": 1.56, "CCSD(T) on a cluster": 1.93, "HSE06-D3(BJ)": 1.63, "rev-vdW-DF2": 1.49, "RPBE": 1.99, "ωB97M-V on a cluster": 1.85}, "agreement": "The slab's 3 methods with dispersion span 0.14 eV, or 9% of r²SCAN+rVV10's value.", "zero_point_term_to_add_eV": {"r²SCAN+rVV10": -0.07}}, {"quantity": "saddle's energy from the gas", "definition": "The energy of the saddle less that of the reactants apart. It's negative where the saddle lies below the gas's level.", "eV": {"r²SCAN+rVV10": 1.38, "CCSD(T) on a cluster": 1.76, "HSE06-D3(BJ)": 1.45, "rev-vdW-DF2": 1.33, "RPBE": 2.07, "ωB97M-V on a cluster": 1.68}, "agreement": "The slab's 3 methods with dispersion agree on the sign, and span 0.12 eV, or 9% of r²SCAN+rVV10's value. RPBE, without dispersion, has the same sign as r²SCAN+rVV10.", "zero_point_term_to_add_eV": {"r²SCAN+rVV10": -0.05}}, {"quantity": "reverse barrier", "definition": "The energy of the saddle less that of the path's end.", "eV": {"r²SCAN+rVV10": 2.57, "CCSD(T) on a cluster": 2.91, "HSE06-D3(BJ)": 2.54, "rev-vdW-DF2": 2.33, "RPBE": 2.44, "ωB97M-V on a cluster": 2.94}, "agreement": "The slab's 3 methods with dispersion span 0.24 eV, or 9% of r²SCAN+rVV10's value.", "zero_point_term_to_add_eV": {"r²SCAN+rVV10": -0.13}}, {"quantity": "largest rise", "definition": "Each method's own largest rise from one state to a later one, between the reactants and the products, among the states that it calculated. In r²SCAN+rVV10 it's from the adsorbed complex to the saddle.", "eV": {"r²SCAN+rVV10": 1.56, "CCSD(T) on a cluster": 1.93, "HSE06-D3(BJ)": 1.63, "rev-vdW-DF2": 1.49, "RPBE": 2.07, "ωB97M-V on a cluster": 1.85}, "agreement": "The slab's 3 methods with dispersion span 0.14 eV, or 9% of r²SCAN+rVV10's value.", "zero_point_term_to_add_eV": {"r²SCAN+rVV10": -0.07}}, {"quantity": "adsorption energy", "definition": "The energy of the adsorbed complex less that of the reactants apart. It's negative where the gas binds, before it reacts. Only places near the reacting sites were searched.", "eV": {"r²SCAN+rVV10": -0.18, "CCSD(T) on a cluster": -0.17, "HSE06-D3(BJ)": -0.19, "rev-vdW-DF2": -0.16, "RPBE": 0.08, "ωB97M-V on a cluster": -0.17}, "agreement": "The slab's 3 methods with dispersion agree on the sign, and span 0.03 eV, or 17% of r²SCAN+rVV10's value. RPBE, without dispersion, has the opposite sign to r²SCAN+rVV10.", "zero_point_term_to_add_eV": {"r²SCAN+rVV10": 0.02}}, {"quantity": "reaction energy", "definition": "The energy of the path's end less that of the reactants apart. It's negative where the step releases energy. The product is the minimum in which this path ends, and may not be the lowest.", "eV": {"r²SCAN+rVV10": -1.19, "CCSD(T) on a cluster": -1.15, "HSE06-D3(BJ)": -1.1, "rev-vdW-DF2": -1.0, "RPBE": -0.37, "ωB97M-V on a cluster": -1.25}, "agreement": "The slab's 3 methods with dispersion agree on the sign, and span 0.19 eV, or 16% of r²SCAN+rVV10's value. RPBE, without dispersion, has the same sign as r²SCAN+rVV10.", "zero_point_term_to_add_eV": {"r²SCAN+rVV10": 0.08}}], "rate_constants": {"about": "log₁₀ of rates in s⁻¹ over one saddle at one site, by harmonic transition-state theory. Each takes its method's energies, and r²SCAN+rVV10's quantum vibrations of the atoms that the zero-point terms cover, with those under 50 cm⁻¹ raised to that. The spread is that of the methods with dispersion. It isn't the whole error, since tunnelling, other paths, anharmonic motion and the other atoms' entropy are left out. None is given where a barrier is too low for the theory, or from a molecule that the method binds by under 3kT. They haven't been checked against measurements, and aren't rates of growth or etching.", "tables": [{"of": "From the gas over the saddle. It's for a free site and an ideal gas at 1 Torr, and holds while adsorbed molecules mostly desorb again. None is given where they would mostly fill the site.", "rates": [{"celsius": 25, "log10_per_second": {"r²SCAN+rVV10": -20.2, "CCSD(T) on a cluster": -26.7, "HSE06-D3(BJ)": -21.4, "rev-vdW-DF2": -19.3, "RPBE": -31.9, "ωB97M-V on a cluster": -25.4}, "spread_in_decades": 7.4}, {"celsius": 250, "log10_per_second": {"r²SCAN+rVV10": -10.5, "CCSD(T) on a cluster": -14.2, "HSE06-D3(BJ)": -11.2, "rev-vdW-DF2": -10.0, "RPBE": -17.1, "ωB97M-V on a cluster": -13.4}, "spread_in_decades": 4.2}, {"celsius": 600, "log10_per_second": {"r²SCAN+rVV10": -5.2, "CCSD(T) on a cluster": -7.4, "HSE06-D3(BJ)": -5.6, "rev-vdW-DF2": -4.9, "RPBE": -9.2, "ωB97M-V on a cluster": -6.9}, "spread_in_decades": 2.5}]}, {"of": "From the adsorbed complex over the saddle. The molecule can desorb instead, so this doesn't rank gases by how readily they react.", "rates": [{"celsius": 25, "log10_per_second": {"r²SCAN+rVV10": -14.2, "CCSD(T) on a cluster": -20.4, "HSE06-D3(BJ)": -15.4, "rev-vdW-DF2": -12.9, "RPBE": null, "ωB97M-V on a cluster": -19.1}, "spread_in_decades": 7.5}, {"celsius": 250, "log10_per_second": {"r²SCAN+rVV10": -3.5, "CCSD(T) on a cluster": -7.0, "HSE06-D3(BJ)": -4.2, "rev-vdW-DF2": -2.8, "RPBE": null, "ωB97M-V on a cluster": -6.3}, "spread_in_decades": 4.2}]}, {"of": "Backwards from the path's end over the saddle.", "rates": [{"celsius": 25, "log10_per_second": {"r²SCAN+rVV10": -28.6, "CCSD(T) on a cluster": -34.4, "HSE06-D3(BJ)": -28.1, "rev-vdW-DF2": -24.5, "RPBE": -26.4, "ωB97M-V on a cluster": -34.8}, "spread_in_decades": 10.3}, {"celsius": 250, "log10_per_second": {"r²SCAN+rVV10": -10.6, "CCSD(T) on a cluster": -13.8, "HSE06-D3(BJ)": -10.3, "rev-vdW-DF2": -8.2, "RPBE": -9.3, "ωB97M-V on a cluster": -14.1}, "spread_in_decades": 5.9}, {"celsius": 600, "log10_per_second": {"r²SCAN+rVV10": -0.9, "CCSD(T) on a cluster": -2.9, "HSE06-D3(BJ)": -0.7, "rev-vdW-DF2": 0.5, "RPBE": -0.2, "ωB97M-V on a cluster": -3.0}, "spread_in_decades": 3.5}]}]}, "notes": ["A separate search over sites and conformers found no product of this equation alone that lies more than 0.05 eV below this path's.", "HSE06-D3(BJ)'s values, and those on a cluster that build on them, are less sure, since the program warned of the saddle (dispersion reference change).", "D3's coefficients for Si switch near these structures, by a step of about 0.05 eV for each such atom, so HSE06-D3(BJ)'s values, and any that build on them, are less sure."], "states": {"about": "All of these are r²SCAN+rVV10's, unless a key names another method. An atom's number is its place in the cell, and a bonded neighbour is any atom within about 1.3 times the sum of the covalent radii, which at a saddle can be a mere contact. Energies count from the surface before the step, with any arriving gas far away. An imaginary wavenumber is from DFT's curvature along a direction that the optimiser's model gave, so its size is a lower limit. Stiff vibrations are the harmonic ones above 1300 cm⁻¹, of the atoms around the reacting bonds alone. Bader's charges are left out where their basins were doubtful, and on a slab with covalent bonds between like atoms, where their signs can mislead. Löwdin's are on another scale, and are too positive by the electrons that their orbitals miss, as their mean shows. A slab's gap and edges are those of the whole thin slab at its k-points, surface states and underside included, so they aren't the material's own. Those points omit Γ, so they can overstate even the slab's gap, and serve only to compare states. Where a molecule has no bound empty level, its LUMO is a state of its box. The dipole is the whole cell's, and is positive where its positive end is on top.", "in_order": [{"state": "the surface before the step", "is": "a minimum", "lengths_Å": {"Si49–Si48": 2.41}, "bonded_neighbours_Å": {"Si48": "Si36 2.34, Si56 2.37, Si49 2.41, Si33 2.43", "Si49": "Cl73 2.04, Cl81 2.11, Si41 2.33, Si48 2.41"}, "loewdin_charges_e": {"Si48": 0.0, "Si49": 0.63, "mean of all atoms": 0.04}, "gap_eV": {"r²SCAN+rVV10": 1.61, "HSE06-D3(BJ)": 2.06}, "band_edges_from_the_vacuum_eV": {"r²SCAN+rVV10": {"highest_filled": -6.17, "lowest_empty": -4.56}, "HSE06-D3(BJ)": {"highest_filled": -6.51, "lowest_empty": -4.45}}, "dipole_e_Å": -0.63}, {"state": "the arriving gas", "is": "a molecule of HCl", "lengths_Å": {"Cl83–H84": 1.28}, "stiff_vibrations_per_cm": [2972], "bonded_neighbours_Å": {"Cl83": "H84 1.28", "H84": "Cl83 1.28"}, "loewdin_charges_e": {"Cl83": -0.19, "H84": 0.28, "mean of all atoms": 0.05}, "homo_lumo_gap_eV": {"r²SCAN+rVV10": 7.77, "HSE06-D3(BJ)": 8.29}}, {"state": "the adsorbed complex", "is": "a minimum off the path, the lowest that was found with the gas whole, which may lie at another site", "energy_eV": -0.18, "lengths_Å": {"Cl83–H84": 1.28, "H84–Cl73": 2.6, "Cl83–Cl75": 3.67}, "stiff_vibrations_per_cm": [2897], "bonded_neighbours_Å": {"Cl73": "Si49 2.05", "Cl75": "Si51 2.06", "Cl83": "H84 1.28", "H84": "Cl83 1.28"}, "loewdin_charges_e": {"Cl73": -0.18, "Cl75": -0.19, "Cl83": -0.19, "H84": 0.25, "mean of all atoms": 0.04}, "gap_eV": {"r²SCAN+rVV10": 1.61, "HSE06-D3(BJ)": 2.06}, "dipole_e_Å": -0.81}, {"state": "the path's start", "is": "a minimum", "energy_eV": -0.15, "lengths_Å": {"Si49–Cl83": 4.69, "Si48–H84": 4.76, "Cl83–H84": 1.28, "Si49–Si48": 2.4}}, {"state": "the saddle", "is": "a saddle", "energy_eV": 1.38, "lengths_Å": {"Si49–Cl83": 2.44, "Si48–H84": 1.97, "Cl83–H84": 1.43, "Si49–Si48": 3.05}, "angles_deg": {"H84–Cl83–Si49": 69, "Si48–Si49–Cl83": 75, "Cl83–H84–Si48": 165, "Si49–Si48–H84": 50}, "imaginary_wavenumber_per_cm": 557, "bonded_neighbours_Å": {"Si48": "Si33 2.38, Si56 2.40, Si36 2.40", "Si49": "Cl73 2.06, Cl81 2.09, Cl83 2.44, Si41 2.35", "Cl83": "H84 1.43, Si49 2.44", "H84": "Cl83 1.43"}, "loewdin_charges_e": {"Si48": -0.15, "Si49": 0.73, "Cl83": -0.05, "H84": 0.18, "mean of all atoms": 0.04}, "gap_eV": {"r²SCAN+rVV10": 1.03, "HSE06-D3(BJ)": 1.42}, "dipole_e_Å": -0.54}, {"state": "the path's end", "is": "a minimum", "energy_eV": -1.19, "lengths_Å": {"Si49–Cl83": 2.04, "Si48–H84": 1.48, "Cl83–H84": 2.71, "Si49–Si48": 4.1}, "stiff_vibrations_per_cm": [2199], "bonded_neighbours_Å": {"Si48": "H84 1.48, Si33 2.32, Si36 2.33, Si56 2.34", "Si49": "Cl83 2.04, Cl73 2.04, Cl81 2.05, Si41 2.41", "Cl83": "Si49 2.04", "H84": "Si48 1.48"}, "loewdin_charges_e": {"Si48": 0.14, "Si49": 0.87, "Cl83": -0.18, "H84": -0.08, "mean of all atoms": 0.04}, "gap_eV": {"r²SCAN+rVV10": 1.65, "HSE06-D3(BJ)": 2.09}, "dipole_e_Å": -0.63}]}, "structures": {"about": "Positions in Å of the reacting groups and the atoms that hold them, with the vacuum along +z. The minima and saddles are r²SCAN+rVV10's. The slab is periodic in its plane, so two bonded atoms may be printed a cell apart.", "the path's start": "Si33 0.06 5.39 12.54; Si36 2.80 2.68 12.29; Si41 4.10 6.95 13.67; Si48 1.58 3.98 13.80; Si49 2.92 5.52 15.08; Si56 0.59 2.17 14.96; Cl73 1.35 6.05 16.28; Cl81 4.46 5.49 16.50; Cl83 2.17 4.32 19.55; H84 1.53 3.79 18.56", "the saddle": "Si33 0.02 5.38 12.48; Si36 2.74 2.80 12.39; Si41 4.26 6.87 13.72; Si48 1.49 4.18 13.92; Si49 3.18 6.05 15.64; Si56 0.51 2.22 14.89; Cl73 2.60 7.95 16.17; Cl81 4.71 5.74 17.03; Cl83 1.48 5.16 17.14; H84 1.31 4.63 15.83", "the path's end": "Si33 -0.04 5.44 12.36; Si36 2.72 2.70 12.18; Si41 4.19 6.85 14.02; Si48 1.39 4.05 13.54; Si49 3.27 6.53 16.22; Si56 0.50 2.34 14.86; Cl73 2.91 8.51 16.55; Cl81 4.52 6.01 17.75; Cl83 1.48 5.62 16.58; H84 2.39 4.99 14.11"}, "notes_on_the_results": {"doubts": ["The layer is crowded, with a Cl of the reacting atom 2.93 Å from another atom's, and the energies include that strain or its relief."]}, "run_times": ["search for the lowest product with the learned potential PET-MAD and D3(BJ), 2 runs (82 to 84 atoms): 152 to 233 s each on 16 vCPUs (AMD EPYC).", "r²SCAN+rVV10 relaxation, with the learned potential PET-MAD choosing the steps, 7 runs (80 to 84 atoms): 18 to 66 s each on 16 vCPUs (AMD EPYC, Intel Xeon).", "r²SCAN+rVV10 single point, with a search for lower electronic states, 10 runs (80 to 84 atoms): 46 to 341 s each on 16 vCPUs (AMD EPYC, Intel Xeon).", "r²SCAN+rVV10 relaxation of a molecule in the DFT code, with the learned potential PET-MAD choosing the steps, 2 runs (2 atoms): 10 to 11 s each on 8 vCPUs (AMD EPYC).", "r²SCAN+rVV10 single point of a molecule in the DFT code, with a search for lower electronic states, 2 runs (2 atoms): 13 to 14 s each on 8 vCPUs (AMD EPYC).", "relaxations with the learned potential PET-MAD and D3(BJ) (82 atoms): 205 s on 8 vCPUs (AMD EPYC).", "search for the step's paths with the learned potential PET-MAD and D3(BJ) (84 atoms): 1,786 s on 16 vCPUs (AMD EPYC).", "starts for a second search with the learned potential PET-MAD and D3(BJ) (84 atoms): 157 s on 8 vCPUs (AMD EPYC).", "searches for saddles and their ends with a learned potential, and not DFT (84 atoms): 57 s on one shared H100.", "single points on a second search's paths with the learned potential PET-MAD and D3(BJ) (84 atoms): 46 s on 4 vCPUs (AMD EPYC).", "r²SCAN+rVV10 search for saddles and their ends in the DFT code, with the learned potential PET-MAD choosing the steps (84 atoms): 801 s on 16 vCPUs (AMD EPYC).", "first guesses at the step's saddles with the learned potential PET-MAD and D3(BJ) (84 atoms): 125 s on 16 vCPUs (Intel Xeon).", "relaxations with a learned potential, and not DFT (84 atoms): 47 s on one shared H100.", "checks of the proposed structures with the learned potential PET-MAD and D3(BJ) (84 atoms): 24 s on 8 vCPUs (AMD EPYC).", "rev-vdW-DF2 single point of a molecule in the DFT code, with a search for lower electronic states (2 atoms): 8 s on 8 vCPUs (AMD EPYC).", "RPBE single point of a molecule in the DFT code, with a search for lower electronic states (2 atoms): 5 s on 8 vCPUs (AMD EPYC).", "HSE06-D3(BJ) single point of a molecule in the DFT code, with a search for lower electronic states (2 atoms): 11 s on 8 vCPUs (AMD EPYC).", "rev-vdW-DF2 single point, with a search for lower electronic states (82 atoms): 37 s on 16 vCPUs (AMD EPYC).", "RPBE single point, with a search for lower electronic states (82 atoms): 27 s on 16 vCPUs (AMD EPYC).", "HSE06-D3(BJ) single point, with a search for lower electronic states (82 atoms): 20 s on one H200.", "rev-vdW-DF2 single points on 3 structures in the DFT code, with a search for lower electronic states (84 atoms): 170 s on 16 vCPUs (AMD EPYC).", "RPBE single points on 3 structures in the DFT code, with a search for lower electronic states (84 atoms): 122 s on 16 vCPUs (AMD EPYC).", "HSE06-D3(BJ) single points on 3 structures in the DFT code, with a search for lower electronic states (84 atoms): 56 s on one H200.", "r²SCAN+rVV10 force constants by finite differences in the DFT code, 4 runs (82 to 84 atoms): 256 to 543 s each on 16 vCPUs (AMD EPYC).", "r²SCAN+rVV10 force constants by finite differences in the DFT code (2 atoms): 21 s on 8 vCPUs (AMD EPYC).", "single points of a molecule or a capped cluster in HSE06-D3(BJ), ωB97M-V, r²SCAN+rVV10, in a triple-zeta basis, in the DFT code, 5 runs (2 to 22 atoms): 4 to 40 s each on 8 vCPUs (AMD EPYC).", "CCSD(T) of a molecule or a capped cluster in a triple-zeta basis, with MP2 in a quadruple-zeta one, in the DFT code (20 atoms): 109 s on 16 vCPUs (AMD EPYC).", "CCSD(T) of a molecule or a capped cluster in a triple-zeta basis, with MP2 in a quadruple-zeta one, in the DFT code (2 atoms): 4 s on 8 vCPUs (AMD EPYC).", "CCSD(T) of a molecule or a capped cluster in a triple-zeta basis, with MP2 in a quadruple-zeta one, in the DFT code, 3 runs (22 atoms): 76 to 81 s each on 32 vCPUs (AMD EPYC, Intel Xeon)."]}